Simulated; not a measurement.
{"formula": "Ca7Mg", "space_group": "I4/mmm", "property": "orbital make-up of the electronic states", "method": {"name": "r²SCAN, with Löwdin's projections of the states", "program": "our DFT code", "known_error": "In our tests on 61 crystals, our DFT code and VASP agreed within 0.05 eV on a centre and 1 point on a share nine times in ten, but another choice of orbitals often changes a share by 10 to 60% of itself, and typically moves a centre by 0.1 eV, or by 0.3 for an early metal's d and 0.7 for a metal's p."}, "notes": ["Our DFT code projects the states on free atoms' orbitals, made orthogonal by Löwdin's method, and our own script averages over energy, so counts and shares are approximate.", "Densities of states are of both spins, and are converged to about 5%, except beside narrow peaks and in dips. Those at the Fermi level are averaged over about 0.1 eV, so beside a steep edge they take in its tail.", "The rest of the states lies in shells that aren't named, such as most elements' outer s, or in no orbital, as between the atoms. Most metals' empty p shells aren't projected on, so their neighbours' counts and shares take in part of that weight.", "The empty d shell of Ca is projected on for the shares, and not for the counts.", "The d shell of Ca is wide enough to take in part of the neighbours' states, so its weight at the Fermi level can be too high."], "values": {"states_at_the_fermi_level_per_eV_per_atom": 1.08, "mean_states_per_eV_per_atom_in_ranges_from_the_fermi_level": {"−1.5 to 0 eV": 0.75, "−0.3 to 0 eV": 1.16, "0 to 0.3 eV": 1.01, "0 to 1.5 eV": 1.41}, "shares_at_the_fermi_level_percent": {"Ca 3d": 68, "the rest": 32}, "states_at_the_fermi_level_per_eV_per_atom_of_its_element": {"Ca 3d": 0.85}}, "structure": {"cell": {"a": 5.435, "c": 21.6}, "sites": [["Ca", "2a", 0, 0, 0], ["Ca", "4e", 0, 0, 0.2478], ["Ca", "8g", 0, 0.5, 0.1172], ["Mg", "2b", 0, 0, 0.5]], "relaxed_in": "r²SCAN", "starting_structure": "a calculated one from the Alexandria database"}, "ground_state": {"method": "r²SCAN", "program": "our DFT code", "energy_above_hull_meV_per_atom": 27, "magnetic_order": "none"}, "notes_on_the_results": {"notes": ["This analysis names no shell of its elements.", "Within 1.5 eV of the Fermi level the density of states, per eV and atom and averaged over about 0.1 eV, is highest (2.11) at +1.00 eV. Within 1.5 eV of the Fermi level it is lowest (0.52) at −1.45 eV."]}, "run_times": {"this_property": ["Our DFT code, r²SCAN single point with density of states (8 atoms, 7×7×7 k-mesh, 13×13×13 k-mesh for the density of states): 21 s on 16 vCPUs (AMD EPYC)."]}}